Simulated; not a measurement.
{"series": "Rh(EtCp)(chd)* → Rh(cyclo[C(CHCH3)CHCHCHCH])(chd)* + H* (EtCp is ethylcyclopentadienyl, C7H9) (chd is 1,3-cyclohexadiene, C6H8) on Rh(111)", "what_changes": "the layer that covers the face", "about": "These values are gathered from the members' own records, and the series may have further members that aren't given here. A pair of members is compared in the methods that have both. The methods disagree on it if two put it in opposite orders, each by more than any stated margin, and it's otherwise too close to tell if one is within that margin. Signs are counted likewise. A percentage is null where the mean size is within the margin. Agreement between methods doesn't show that they're right.", "quantities": [{"quantity": "the top above the free molecule, in eV", "methods_and_checks": ["Plane-wave PAW DFT. rev-vdW-DF2 made the structures and vibrations, from starts that learned potentials proposed, and r²SCAN+rVV10, optB88-vdW and RPBE are single points on those structures. optB88-vdW is close kin to rev-vdW-DF2, so their agreement shows little. RPBE has no dispersion, so it binds large fragments too weakly, to the slab and to each other. A star marks what is adsorbed. Energies are electronic, with no zero-point energy unless they say so. PET-MAD ran with D3 dispersion. A covered cell keeps its whole layer, and no barrier to getting through that is counted. Against 15 barriers of small molecules on Ru, Rh, Ir and NiAl, derived from measurements (three are those of functionals that match molecular beams, one of them RPBE), the mean absolute error was 0.41 eV (46% of the mean size) in rev-vdW-DF2, 0.50 (55%) in r²SCAN+rVV10, 0.35 (39%) in optB88-vdW and 0.16 (18%) in RPBE. On average rev-vdW-DF2 put the 7 from the gas 0.56 eV (77%) too low, the 5 splittings on the surface 0.29 eV (31%) too low and the 3 recombinations 0.28 eV (22%) too high. In rev-vdW-DF2, 29 differences between them of over 0.2 eV (0.87 on average) were 58% off, and 86% had the right sign. So rev-vdW-DF2 missed our pass mark (0.2 eV and 25%, with differences under 50% off and 85% right in sign). RPBE met it. Trends between faces are barely tested. No measured case had a halogen, a precursor or a large ligand, or was on Mo or a silicide. That check is of clean faces. Among spectators only two values were checked, water's binding among O on Ru and CO's barrier to burning among O on Rh (with 0.44 of a layer, against the measured 0.5), and the mean absolute error was 0.18 eV (20% of the mean size) in rev-vdW-DF2, 0.33 (37%) in r²SCAN+rVV10, 0.18 (21%) in optB88-vdW and 0.27 (30%) in RPBE. These are too few for a pass."], "members": [{"member": "none", "rev-vdW-DF2": -1.14, "r²SCAN+rVV10": -1.59, "optB88-vdW": -1.07, "RPBE": 1.1}, {"member": "(EtCp)*, 2 in the cell, or 1.3 a nm² (EtCp is ethylcyclopentadienyl, C7H9)", "note": "Its own record lists doubts.", "rev-vdW-DF2": -0.77, "r²SCAN+rVV10": -1.17, "optB88-vdW": -0.8, "RPBE": 1.68}, {"member": "NH*, 9 in the cell, or 5.7 a nm²", "note": "Its own record lists doubts.", "rev-vdW-DF2": 0.24, "r²SCAN+rVV10": -0.21, "optB88-vdW": 0.27, "RPBE": 2.61}, {"member": "CO*, 12 in the cell, or 7.6 a nm²", "note": "Its own record lists doubts.", "rev-vdW-DF2": -1.68, "r²SCAN+rVV10": -2.27, "optB88-vdW": -1.64, "RPBE": 1.68}, {"member": "O*, 12 in the cell, or 7.6 a nm²", "note": "Its own record lists doubts. ", "r²SCAN+rVV10": -1.17, "optB88-vdW": -0.53, "RPBE": 2.07}, {"member": "H*, 16 in the cell, or 10.2 a nm²", "note": "Its own record lists doubts.", "rev-vdW-DF2": -0.93, "r²SCAN+rVV10": -1.43, "optB88-vdW": -0.87, "RPBE": 1.36}]}]}